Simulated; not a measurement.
{"formula": "Sr2MgNiIn6", "space_group": "P-3m1", "property": "orbital make-up of the electronic states", "method": {"name": "r²SCAN, with Löwdin's projections of the states", "program": "our DFT code", "known_error": "In our tests on 61 crystals, our DFT code and VASP agreed within 0.05 eV on a centre and 1 point on a share nine times in ten, but another choice of orbitals often changes a share by 10 to 60% of itself, and typically moves a centre by 0.1 eV, or by 0.3 for an early metal's d and 0.7 for a metal's p."}, "notes": ["Our DFT code projects the states on free atoms' orbitals, made orthogonal by Löwdin's method, and our own script averages over energy, so counts and shares are approximate.", "A shell's centre is the mean energy of the middle 80% of its filled states, over all its element's atoms, and its marks are the means around their 10% and 90% points. Its count includes its share of the bonds, so a formally empty shell has one too.", "Energies are from the Fermi level, and states are counted down to −12 eV, or −17 for In 5s and In 5p. A shell may have gaps between its marks, so its centre is a mean and needn't be a level. Weight in a distant band can pull a mark far out, and the centre too.", "Densities of states are of both spins, and are converged to about 5%, except beside narrow peaks and in dips. Those at the Fermi level are averaged over about 0.1 eV, so beside a steep edge they take in its tail.", "The rest of the states lies in shells that aren't named, such as most elements' outer s, or in no orbital, as between the atoms. Most metals' empty p shells aren't projected on, so their neighbours' counts and shares take in part of that weight.", "The empty d shell of Sr is projected on for the shares, and not for the counts.", "The d shell of Sr is wide enough to take in part of the neighbours' states, so its weight at the Fermi level can be too high.", "These states are calculated without spin–orbit coupling, which would split In 5p."], "values": {"filled_shells": {"Ni 3d": {"electrons_per_atom": 9.0, "centre_eV": -1.81, "lower_mark_eV": -2.8, "upper_mark_eV": -0.8}, "In 5s": {"electrons_per_atom": 1.3, "centre_eV": -5.33, "lower_mark_eV": -8.0, "upper_mark_eV": -1.6}, "In 5p": {"electrons_per_atom": 2.4, "centre_eV": -2.43, "lower_mark_eV": -6.3, "upper_mark_eV": -0.4}}, "states_at_the_fermi_level_per_eV_per_atom": 0.45, "mean_states_per_eV_per_atom_in_ranges_from_the_fermi_level": {"−1.5 to 0 eV": 0.77, "−0.3 to 0 eV": 0.53, "0 to 0.3 eV": 0.41, "0 to 1.5 eV": 0.36}, "shares_at_the_fermi_level_percent": {"In 5p": 54, "Sr 4d": 21, "Ni 3d": 11, "In 5s": 10, "the rest": 5}, "states_at_the_fermi_level_per_eV_per_atom_of_its_element": {"Sr 4d": 0.47, "Ni 3d": 0.49, "In 5s": 0.075, "In 5p": 0.4}}, "structure": {"cell": {"a": 6.959, "c": 6.278}, "sites": [["Sr", "2d", "1/3", "2/3", 0.1636], ["Mg", "1a", 0, 0, 0], ["Ni", "1b", 0, 0, 0.5], ["In", "6i", 0.1891, 0.8109, 0.6837]], "relaxed_in": "r²SCAN", "starting_structure": "a calculated one from the Alexandria database"}, "ground_state": {"method": "r²SCAN", "program": "our DFT code", "energy_above_hull_meV_per_atom": 83, "magnetic_order": "none"}, "notes_on_the_results": {"notes": ["Within 1.5 eV of the Fermi level the density of states, per eV and atom and averaged over about 0.1 eV, is highest (1.25) at −1.40 eV. It stays above half of that from −1.53 to −0.43 eV, which reaches beyond those 1.5 eV. Within 1.5 eV of the Fermi level it is lowest (0.20) at +0.60 eV."]}, "run_times": {"this_property": ["Our DFT code, r²SCAN single point with density of states, 2 runs (10 atoms, 6×6×6 k-mesh, 11×11×11 k-mesh for the density of states): 21 to 22 s each on 16 vCPUs (AMD EPYC).", "Of these, the runs added for the analysis of the shells (methods run: r²SCAN) used 5.6 vCPU-minutes.", "Of these, the runs added for the analysis of the Fermi level (methods run: r²SCAN) used 5.9 vCPU-minutes.", "A calculation may also rest on runs that weren't added for it."]}}